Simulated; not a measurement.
{"material": "amorphous P₀.₇Al₀.₃O₁.₈₉N₀.₂₁ on GaN", "family": "amorphous insulators on GaN and silicon carbide", "design": {"channel": "GaN", "host": "P", "guest": "Al", "share": 0.3, "nitrogen": 0.1}, "what": "band alignment of amorphous P₀.₇Al₀.₃O₁.₈₉N₀.₂₁ on GaN(0001)", "method": "The line-up is the mean of 10 stacks in r²SCAN, and the insulator's edges are the median of 5 vibrating cells in dielectric-dependent PBE0. All were quenched with the learned potential PET-MAD. The channel's edges are HSE06's, with spin–orbit coupling. The code is our DFT code, but for the channel's lattice and spin–orbit shift and the permittivity, which are VASP's. The interfaces are abrupt, with no interlayer. A stack has a gap if r²SCAN gives it over 0.3 eV at its one k-point. The others are averaged in, and the barriers are unsound if they are the majority. The optical permittivity is from r²SCAN in VASP.", "check_against_measurements": {"summary": "Barriers for holes were compared with 18 photoemission values from three groups, mostly of simple oxides on GaN. A change of insulator within one group's values was 0.63 eV off, against 1.03 eV for predicting no change, but among the metal oxides alone it was hardly better than predicting no change. Barriers for electrons failed the same check (1.6 eV off, no better than no change), and oxynitrides, the interface's own dipole and the other properties are unchecked.", "properties": {"barrier for holes": {"bar": "missed, with an error in a change of 0.63 eV, where 0.5 was allowed and predicting no change gives 1.03", "least_change_taken_as_resolved": "0.65 eV"}}, "failed": {"barrier for electrons": "an error in a change of 1.63 eV, against a bar of 0.50 and 1.60 for predicting no change"}}, "known_limit": "Against 12 measured cases on GaN and SiC, ten of this method's conduction edges were within about 0.8 eV, as often high as low. MgO's was about 3 eV too low, and that of an oxide of Al and Ti 1.5 eV too high. So a change in the barrier for electrons between insulators was no better than predicting none.", "caveats": ["By our own rule, a cell is partly crystallised if its cations' strongest Bragg peak is over half a perfect crystal's. Glassy ones have 0.15 to 0.4 of it, and some lie between.", "The hybrid's gaps of these glasses can miss those of real films by about 2 eV either way. Silica's is 9.9 eV against a measured 8.9 (Afanas'ev and Stesmans, 2000), and MgO's barriers on GaN are 2.3 eV for holes and 0.1 for electrons, against a measured 1.2 and 2.8 (Supardan and colleagues, 2019)."], "percent_of_stacks_with_a_gap": 60.0, "channel_gap_ev": 3.154, "values": {"electron_barrier_ev": 4.44, "hole_barrier_ev": 1.179, "insulator_gap_ev": 8.773, "density_g_cm3": 2.204, "optical_permittivity": 2.189}, "standard_errors_of_sampling": {"electron_barrier_ev": 0.281, "hole_barrier_ev": 0.283, "insulator_gap_ev": 0.127, "density_g_cm3": 0.051, "optical_permittivity": 0.027}, "partly_crystallised_but_counted_with_the_rest": {"stacks": "0 of 10", "cells_of_the_glass": "0 of 5"}, "definitions": "The barrier for holes is the channel's valence edge less the insulator's, and that for electrons is the insulator's conduction edge less the channel's. By our own rule, the glass's valence edge passes over one filled level for every 20 anions, which in oxides usually puts it 0.2 to 0.7 eV under the highest, and with nitrogen can put it further. Its conduction edge passes over up to as many empty levels that are spread over fewer than ten atoms.", "run_times": ["r²SCAN and HSE06 on the channel's crystal in our DFT code (4 atoms): 11 s on 16 vCPUs (Intel Xeon).", "melt, quench and vibrations of the glass with PET-MAD, 6 runs (115 atoms): 2,395 to 2,851 s each on 4 vCPUs (AMD EPYC).", "r²SCAN relaxation of the glass in our DFT code, 5 runs (115 atoms): 349 to 838 s each on 16 vCPUs (Intel Xeon).", "levels of the glass in our DFT code, once with HSE06 and twice with dielectric-dependent PBE0, 5 runs (115 atoms): 348 to 466 s each on 16 vCPUs (Intel Xeon).", "r²SCAN relaxation of the glass in our DFT code, with no result: 1,314 s on 16 vCPUs (Intel Xeon).", "melt and quench of the insulator on the channel with PET-MAD, 10 runs (297 atoms): 1,341 to 1,916 s each on 16 vCPUs (AMD EPYC).", "r²SCAN relaxation of the stack in our DFT code, 10 runs (387 atoms): 606 to 2,445 s each on 16 vCPUs (Intel Xeon)."]}